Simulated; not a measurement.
{"formula": "YFeRuGe2", "space_group": "I-4m2", "property": "orbital make-up of the electronic states", "method": {"name": "r²SCAN, with Löwdin's projections of the states", "program": "our DFT code", "known_error": "In our tests on 61 crystals, our DFT code and VASP agreed within 0.05 eV on a centre and 1 point on a share nine times in ten, but another choice of orbitals often changes a share by 10 to 60% of itself, and typically moves a centre by 0.1 eV, or by 0.3 for an early metal's d and 0.7 for a metal's p."}, "notes": ["Our DFT code projects the states on free atoms' orbitals, made orthogonal by Löwdin's method, and our own script averages over energy, so counts and shares are approximate.", "A shell's centre is the mean energy of the middle 80% of its filled states, over all its element's atoms, and its marks are the means around their 10% and 90% points. Its count includes its share of the bonds, so a formally empty shell has one too.", "Energies are from the Fermi level, and states are counted down to −12 eV, or −17 for Y 4d, Ge 4s and Ge 4p. A shell may have gaps between its marks, so its centre is a mean and needn't be a level. Weight in a distant band can pull a mark far out, and the centre too.", "Densities of states are of both spins, and are converged to about 5%, except beside narrow peaks and in dips. Those at the Fermi level are averaged over about 0.1 eV, so beside a steep edge they take in its tail.", "The rest of the states lies in shells that aren't named, such as most elements' outer s, or in no orbital, as between the atoms. Most metals' empty p shells aren't projected on, so their neighbours' counts and shares take in part of that weight.", "The d shell of Y is wide enough to take in part of the neighbours' states, so its weight in the filled states and at the Fermi level can be too high.", "The remaining notes are on the crystal's structure and ground state.", "r²SCAN puts the magnetic metals Cr, Fe and Co too low in energy beside many of their compounds, so one that has been made can seem unstable, most of all where that element is among its competing phases.", "r²SCAN can give a metal moments that are too large, or that the real one lacks, and can choose the wrong order."], "structure": {"cell": {"a": 3.985, "c": 10.737}, "sites": [["Y", "2a", 0, 0, 0], ["Fe", "2c", 0, 0.5, 0.25], ["Ru", "2d", 0, 0.5, 0.75], ["Ge", "4e", 0, 0, 0.3823]], "relaxed_in": "r²SCAN", "starting_structure": "a calculated one from the Open Quantum Materials Database"}, "values": {"filled_shells": {"Y 4d": {"electrons_per_atom": 2.1, "centre_eV": -2.83, "lower_mark_eV": -8.4, "upper_mark_eV": -0.5}, "Fe 3d": {"electrons_per_atom": 6.6, "centre_eV": -3.19, "lower_mark_eV": -4.8, "upper_mark_eV": -1.0}, "Ru 4d": {"electrons_per_atom": 7.5, "centre_eV": -2.58, "lower_mark_eV": -5.0, "upper_mark_eV": -0.8}, "Ge 4s": {"electrons_per_atom": 1.3, "centre_eV": -9.64, "lower_mark_eV": -11.1, "upper_mark_eV": -5.4}, "Ge 4p": {"electrons_per_atom": 3.0, "centre_eV": -3.73, "lower_mark_eV": -6.4, "upper_mark_eV": -1.4}}, "states_at_the_fermi_level_per_eV_per_atom": 0.49, "mean_states_per_eV_per_atom_in_ranges_from_the_fermi_level": {"−1.5 to 0 eV": 0.64, "−0.3 to 0 eV": 0.38, "0 to 0.3 eV": 0.43, "0 to 1.5 eV": 0.73}, "shares_at_the_fermi_level_percent": {"Fe 3d": 37, "Ru 4d": 27, "Y 4d": 19, "Ge 4p": 11, "Ge 4s": 1, "the rest": 5}, "states_at_the_fermi_level_per_eV_per_atom_of_its_element": {"Y 4d": 0.46, "Fe 3d": 0.9, "Ru 4d": 0.66, "Ge 4s": 0.015, "Ge 4p": 0.13}}, "ground_state": {"method": "r²SCAN", "program": "our DFT code", "energy_above_hull_meV_per_atom": 24, "magnetic_order": "antiferromagnetic"}, "notes_on_the_results": {"notes": ["Within 1.5 eV of the Fermi level the density of states, per eV and atom and averaged over about 0.1 eV, is highest (1.14) at +0.50 eV. It stays above half of that from +0.33 to +1.38 eV. Within 1.5 eV of the Fermi level it is lowest (0.35) at +0.25 eV."]}, "run_times": {"this_property": ["Our DFT code, r²SCAN single point with density of states (10 atoms, 500 k-points, 2,916-point k-mesh for the density of states, spin-polarised): 2.4 min on 16 vCPUs (AMD EPYC)."]}}